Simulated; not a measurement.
{"formula": "LiGdCr2O8", "space_group": "I-4m2", "property": "magnetocrystalline anisotropy and orbital moments", "method": {"name": "r²SCAN with spin–orbit coupling, in the projected form, by second variation, and then self-consistently", "program": "dft", "known_error": "On insulators of Gd and Eu in our tests, the results that passed our checks missed the measured anisotropy by up to 0.4 meV for each such atom. r²SCAN has no unique form for spins that can tilt. On 60 random magnets with small cells, in the DFT code but with older PAW data and coarser k-meshes, the spin–orbit part in its multicollinear form, which we trust less, differed from the projected form's by a median of 21%, and had the other sign for 6."}, "notes": ["These values belong to the calculated collinear order, which may well not be the real one, and another order would have others.", "A half-filled f shell has next to no orbital moment, so its own anisotropy is small. In our tests on gadolinium and on compounds of it and of europium, the results that passed our checks missed the measured anisotropy by up to 0.4 meV for each such atom in insulators, in r²SCAN, and by up to 1.8 in metals, in PBEsol.", "The anisotropy is for 0 K, and includes the dipolar energy. We haven't tested the orbital moments against measurements.", "The remaining notes are on the crystal's structure and ground state.", "The gap in r²SCAN is typically 20 to 30% too narrow, by our tests.", "r²SCAN can choose the wrong magnetic order, or give one to a crystal that really has none."], "caution": "Some of these results are doubtful; see the notes after them.", "values": {"anisotropy_constant_MJ_per_m3": 0.077, "anisotropy_energy_meV_per_magnetic_atom": 0.075, "easy_axis": "c", "direction_is_clear_of_the_known_error": false, "spin_magnetisation_T": 0.52, "orbital_moments_μB": {"spins along c": {"Gd": 0.014}, "spins along a": {"Gd": 0.014}}}, "structure": {"cell": {"a": 7.102, "c": 6.196}, "sites": [["Li", "2a", 0, 0, 0], ["Gd", "2c", 0, 0.5, 0.25], ["Cr", "2b", 0, 0, 0.5], ["Cr", "2d", 0, 0.5, 0.75], ["O", "8i", 0.1844, 0, 0.6577], ["O", "8i", 0.3182, 0, 0.0859]], "relaxed_in": "r²SCAN", "starting_structure": "a calculated one, made by putting other elements into a structure from the Materials Project or the Crystallography Open Database and relaxing it with the learned potential PET-OMat"}, "ground_state": {"method": "r²SCAN", "program": "dft", "energy_above_hull_meV_per_atom": 3, "magnetic_order": "ferromagnetic", "kind_of_order_is_decided_in_this_method": false}, "notes_on_the_results": {"notes": ["Spin–orbit coupling is added to the collinear state by second variation, and then self-consistently. In r²SCAN the spin moments within atomic spheres are Gd 6.86 μB. Without spin–orbit coupling, and on a rough k-mesh, the gap is about 2.4 eV. With the coupling, the narrowest in the self-consistent runs is 2.39 eV.", "The easy axis comes out as c. Spins at right angles to it, along a, cost 0.075 meV per magnetic atom more, so K = 0.077 MJ/m³. K is less than semilocal functionals can miss by for half-filled f shells, so which direction is easier isn't settled.", "In meV per magnetic atom, the energy along a less that along c is made of +0.076 from spin–orbit coupling in second variation, −0.001 from making it self-consistent and +0.001 from the dipolar fields between the atoms (without a sample's shape). Half the change in each element's spin–orbit energy is Li +0.000, Gd +0.078, Cr +0.003, O −0.006. That splits what two elements cause together equally between them, and would add up to the first part if second order were exact.", "Orbital moments are means over a site's atoms, projected on orthogonalised (Löwdin) atomic orbitals, in second variation, and positive where parallel to the atom's spin.", "The anisotropy field 2|K|/M would be 0.370 T and the hardness 0.60, but no field, magnetic hardness or energy product is given as a value, since K's sign isn't settled.", "The dipolar part is summed over the spin density of the run without spin–orbit coupling. It leaves out each atom's field on itself, taking an atom to be all the points that lie nearest to it. With touching spheres as the atoms, it would be +0.002 meV per magnetic atom, in place of +0.001.", "In its projected form, r²SCAN sees the spin density only along the direction that is being tested, so a tilt of the spins away from that direction has no exchange field.", "The finest k-mesh has 512 points, with a smearing of 0.05 eV. The directions are compared by their free energies at that smearing. The PAW data and the cutoff, of 594 eV, are the defaults of the DFT code.", "The remaining notes are on the crystal's structure and ground state.", "The magnetic order is undecided, since the lowest states are too close to rank with confidence."]}, "run_times": {"this_property": ["r²SCAN single point (12 atoms, 4×4×4 k-mesh, spin-polarised): 9 s on 8 vCPUs (Intel Xeon).", "NumPy and SciPy, dipolar sum over the spin density: 5 s on 8 vCPUs (Intel Xeon).", "r²SCAN single point with force-theorem magnetic anisotropy, continued from the converged state (12 atoms, 4×4×4 k-mesh, 8×8×8 k-mesh for the non-self-consistent bands, spin-polarised): 51 s on 8 vCPUs (Intel Xeon).", "r²SCAN+SOC single point, 2 runs (12 atoms, 8×8×8 k-mesh, non-collinear): 76 s to 2.3 min each on 8 vCPUs (Intel Xeon).", "Together these used 37 vCPU-minutes."]}}